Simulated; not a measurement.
{"formula": "Hf2CuN", "space_group": "Cmcm", "property": "plasma frequency and Fermi velocity", "method": {"name": "r²SCAN", "program": "The DFT code and BoltzTraP2 26.3.1", "known_error": "In our tests on 28 metals, its plasma frequencies missed the measured ones by 13% in the median and were mostly too high, most of all in the magnets Fe and FeSn, at 1.7 and 2.6 times the measured."}, "notes": ["BoltzTraP2 interpolated the bands from 2099 irreducible k-points. The sums over the Fermi surface are at 300 K, without spin–orbit coupling. The plasma frequency is Drude's, unscreened. All electrons are taken to have one mean free path λ, which isn't calculated. Correlations that make electrons heavier are left out."], "values": {"plasma_frequency_eV": 3.52, "rms_fermi_velocity_1e5_m_per_s": 4.43, "resistivity_times_mean_free_path_1e-16_ohm_m2": 18.7, "lowest_plasma_frequency_eV": 2.57, "highest_plasma_frequency_eV": 4.27, "resistivity_times_mean_free_path_along_best_axis_1e-16_ohm_m2": 13.8, "resistivity_times_mean_free_path_along_worst_axis_1e-16_ohm_m2": 37.0}, "structure": {"cell": {"a": 3.196, "b": 16.365, "c": 4.397}, "sites": [["Hf", "4c", 0, 0.0995, 0.25], ["Hf", "4c", 0, 0.292, 0.25], ["Cu", "4c", 0, 0.46, 0.25], ["N", "4c", 0, 0.6962, 0.25]], "relaxed_in": "r²SCAN", "starting_structure": "a calculated one from the Alexandria database"}, "ground_state": {"method": "r²SCAN", "program": "dft", "energy_above_hull_meV_per_atom": 44, "magnetic_order": "none"}, "notes_on_the_results": {"notes": ["The plasma frequency is 4.27 eV along a, 3.50 along c and 2.57 along b, with a root mean square of 3.52. On their own k-mesh, these sums have 0.35 states per eV and atom at the Fermi level.", "The resistivity times λ is 13.8 × 10⁻¹⁶ Ω m² along a, 16.4 along c and 37.0 along b, with a harmonic mean of 18.7."]}, "run_times": {"this_property": ["r²SCAN single point with band energies (8 atoms, 400 k-points, bands at 125 k-points): 27 s on 4 vCPUs (AMD EPYC).", "r²SCAN single point with band energies, 7 runs (8 atoms, 400 k-points): from 12 s (bands at 320 k-points) to 22 s (bands at 1,049 k-points) on 16 vCPUs (AMD EPYC), summing to 1.9 min.", "BoltzTraP2, band interpolation and Boltzmann transport, 4 runs (8 atoms, 4 bands): from 4 s (125 irreducible k-points) to 24 s (2,099 irreducible k-points) on 4 vCPUs (AMD EPYC), summing to 37 s.", "Together these used 35 vCPU-minutes."]}}